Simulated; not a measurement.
{"formula": "Na3CdSbSe4", "space_group": "P2_1/c", "property": "effective masses", "method": {"name": "r²SCAN+rVV10 without spin–orbit coupling or phonons, as the bare bands' conductivity masses, averaged over each edge's carriers at 300 K", "program": "The DFT code and BoltzTraP2 26.3.1", "known_error": "In our tests against HSE06 with spin–orbit coupling, r²SCAN's mean masses were 8% off for the electrons of 12 semiconductors and 13% off for the holes of nine, which were mostly too light."}, "notes": ["A carrier's mass is the harmonic mean over directions.", "The distance to the next band is the least at one k-point, among the states within 0.1 eV of the edge.", "Spin–orbit coupling on its heavy atoms can change the masses markedly.", "Coordinates of k are in the reciprocal axes of the conventional cell.", "The remaining notes are on the crystal's structure and ground state.", "The gap in r²SCAN+rVV10 is typically 20 to 30% too narrow, by our tests."], "structure": {"cell": {"a": 7.293, "b": 15.947, "c": 8.28, "beta": 106.6}, "sites": [["Na", "4e", 0.1334, 0.155, 0.2788], ["Na", "4e", 0.2561, 0.564, 0.0638], ["Na", "4e", 0.2703, 0.5635, 0.5702], ["Cd", "4e", 0.3547, 0.7459, 0.8421], ["Sb", "4e", 0.2154, 0.148, 0.8024], ["Se", "4e", 0.0162, 0.0161, 0.757], ["Se", "4e", 0.1198, 0.7473, 0.0332], ["Se", "4e", 0.4277, 0.1087, 0.6055], ["Se", "4e", 0.4338, 0.1138, 0.1061]], "relaxed_in": "r²SCAN+rVV10", "starting_structure": "a measured one from the Crystallography Open Database"}, "values": {"electron_mass_mₑ": 0.52, "electron_masses_by_direction_mₑ": {"at 2° from c": 0.21, "at 2° from the normal to the bc plane": 1.4, "along b": 2.8}, "electron_density_of_states_mass_mₑ": 0.96, "effective_density_of_conduction_states_at_300_K_per_cm3": 2.3e+19, "conduction_bottom_at": "zone-boundary point k = (0.5, 0, 0)", "distance_to_the_next_conduction_band_eV": 0.0, "hole_mass_mₑ": 1.7, "hole_masses_by_direction_mₑ": {"at 11° from c": 0.9, "at 11° from the normal to the bc plane": 2.3, "along b": 5.0}, "hole_density_of_states_mass_mₑ": 3.4, "effective_density_of_valence_states_at_300_K_per_cm3": 1.6e+20, "valence_top_at": "near k = (0.13, 0, −0.3)", "distance_to_the_next_valence_band_eV": 0.0}, "ground_state": {"method": "r²SCAN+rVV10", "program": "dft", "energy_above_hull_meV_per_atom": 0, "magnetic_order": "none"}, "run_times": {"this_property": ["r²SCAN+rVV10 single point with band energies, 7 runs (36 atoms, 12 k-points): from 12 s (bands at 1 k-point) to 4.3 min (bands at 172 k-points) on 16 vCPUs, summing to 14 min.", "BoltzTraP2, band interpolation and Boltzmann transport (36 atoms, 13 bands, 666 irreducible k-points): 13 s on 4 vCPUs (AMD EPYC).", "Together these used 3.6 vCPU-hours."]}}